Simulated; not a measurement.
{"formula": "Cs3Ag2InF9", "space_group": "P-3m1", "property": "Bader charges", "method": {"name": "r²SCAN, with Bader's analysis of the density", "program": "our DFT code", "known_error": "In our tests on over 100 crystals, our DFT code's and VASP's mean charges of an element differed by 0.01 e in the median, and by about 0.3 e at most, in perchlorates, where our DFT code's match a calculation with all the electrons."}, "notes": ["Sites are numbered by element in the order of the structure's list, and are given only where an element's atoms differ by 0.05 e or more.", "A Bader charge is not an oxidation state: in a salt it's usually smaller, and in an alloy it also counts how the atoms share the space.", "Our own script averages the atoms' charges, and gives any maximum of the density on a bond between two like atoms of a non-metal or metalloid to those atoms.", "Electrons between the atoms, as in an electride, count as an atom's unless the density has a maximum there.", "The remaining notes are on the crystal's structure and ground state.", "Without a U, r²SCAN can turn an insulating oxide or halide with moments into a metal.", "r²SCAN can give a metal moments that are too large, or that the real one lacks, and can choose the wrong order."], "caution": "The crystal's structure or ground state is in some doubt; see the notes after the results.", "values": {"mean_charges_e": {"Cs": 0.92, "Ag": 1.03, "In": 2.16, "F": -0.78}, "charges_of_unlike_sites_e": {"F1": -0.74, "F2": -0.79}, "mean_basin_volumes_Å3": {"Cs": 32.0, "Ag": 16.5, "In": 11.0, "F": 14.6}}, "structure": {"cell": {"a": 6.334, "c": 7.808}, "sites": [["Cs", "1a", 0, 0, 0], ["Cs", "2d", "1/3", "2/3", 0.3177], ["Ag", "2d", "1/3", "2/3", 0.8331], ["In", "1b", 0, 0, 0.5], ["F", "3e", 0.5, 0, 0], ["F", "6i", 0.156, 0.844, 0.6532]], "relaxed_in": "r²SCAN", "starting_structure": "a calculated one from the Alexandria database"}, "ground_state": {"method": "r²SCAN", "program": "our DFT code", "energy_above_hull_meV_per_atom": 14, "magnetic_order": "ferromagnetic", "kind_of_order_is_decided_in_this_method": false}, "notes_on_the_results": {"notes": ["The remaining notes are on the crystal's structure and ground state.", "The magnetic order is undecided, since the lowest states are too close to rank with confidence.", "The Ag ions lie on a symmetry axis and, by a rough count from the net moment, may have their d level partly filled, and no run started from a Jahn–Teller distortion that alternates from ion to ion. So r²SCAN could have missed a gap that needs such a distortion, or an order of the orbitals or charges.", "The ground state's Fermi level lies about 0.2 eV below a gap of about 2.5 eV, with 1 hole between them for every 15 atoms."]}, "run_times": {"this_property": ["Our DFT code, r²SCAN single point with Bader charges (15 atoms, 486 k-points, spin-polarised): 33 s on 16 vCPUs (Intel Xeon)."]}}